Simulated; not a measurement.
{"formula": "La8CuGa2", "space_group": "C2/m", "property": "orbital make-up of the electronic states", "method": {"name": "r²SCAN, with Löwdin's projections of the states", "program": "our DFT code", "known_error": "In our tests on 61 crystals, our DFT code and VASP agreed within 0.05 eV on a centre and 1 point on a share nine times in ten, but another choice of orbitals often changes a share by 10 to 60% of itself, and typically moves a centre by 0.1 eV, or by 0.3 for an early metal's d and 0.7 for a metal's p."}, "notes": ["Our DFT code projects the states on free atoms' orbitals, made orthogonal by Löwdin's method, and our own script averages over energy, so counts and shares are approximate.", "A shell's centre is the mean energy of the middle 80% of its filled states, over all its element's atoms, and its marks are the means around their 10% and 90% points. Its count includes its share of the bonds, so a formally empty shell has one too.", "Energies are from the Fermi level, and states are counted down to −12 eV, or −17 for La 5d, Ga 4s and Ga 4p. A shell may have gaps between its marks, so its centre is a mean and needn't be a level. Weight in a distant band can pull a mark far out, and the centre too.", "Densities of states are of both spins, and are converged to about 5%, except beside narrow peaks and in dips. Those at the Fermi level are averaged over about 0.1 eV, so beside a steep edge they take in its tail.", "The rest of the states lies in shells that aren't named, such as most elements' outer s, or in no orbital, as between the atoms. Most metals' empty p shells aren't projected on, so their neighbours' counts and shares take in part of that weight.", "The d shell of La is wide enough to take in part of the neighbours' states, so its weight in the filled states and at the Fermi level can be too high.", "The f shell of La is empty in the free atom, so its count is mixed in from other states, and its weight in the filled states and at the Fermi level depends much on the projection."], "values": {"filled_shells": {"La 5d": {"electrons_per_atom": 2.3, "centre_eV": -1.25, "lower_mark_eV": -3.7, "upper_mark_eV": -0.3}, "La 4f": {"electrons_per_atom": 0.1, "centre_eV": -0.87, "lower_mark_eV": -2.8, "upper_mark_eV": -0.1}, "Cu 3d": {"electrons_per_atom": 9.6, "centre_eV": -3.27, "lower_mark_eV": -3.4, "upper_mark_eV": -3.1}, "Ga 4s": {"electrons_per_atom": 1.2, "centre_eV": -5.87, "lower_mark_eV": -6.1, "upper_mark_eV": -5.4}, "Ga 4p": {"electrons_per_atom": 2.1, "centre_eV": -1.4, "lower_mark_eV": -2.1, "upper_mark_eV": -0.5}}, "states_at_the_fermi_level_per_eV_per_atom": 0.87, "mean_states_per_eV_per_atom_in_ranges_from_the_fermi_level": {"−1.5 to 0 eV": 1.05, "−0.3 to 0 eV": 0.86, "0 to 0.3 eV": 0.99, "0 to 1.5 eV": 1.43}, "shares_at_the_fermi_level_percent": {"La 5d": 71, "La 4f": 9, "Ga 4p": 6, "Cu 3d": 1, "Ga 4s": 1, "the rest": 11}, "states_at_the_fermi_level_per_eV_per_atom_of_its_element": {"La 5d": 0.86, "La 4f": 0.11, "Cu 3d": 0.11, "Ga 4s": 0.029, "Ga 4p": 0.31}}, "structure": {"cell": {"a": 19.453, "b": 5.15, "c": 6.898, "beta": 105.33}, "sites": [["La", "4i", 0.0907, 0, 0.4543], ["La", "4i", 0.1581, 0, 0.9717], ["La", "4i", 0.2883, 0, 0.7067], ["La", "4i", 0.4834, 0, 0.2105], ["Cu", "2a", 0, 0, 0], ["Ga", "4i", 0.3207, 0, 0.2744]], "relaxed_in": "r²SCAN", "starting_structure": "a calculated one from the Alexandria database"}, "ground_state": {"method": "r²SCAN", "program": "our DFT code", "energy_above_hull_meV_per_atom": 18, "magnetic_order": "none"}, "notes_on_the_results": {"notes": ["Within 1.5 eV of the Fermi level the density of states, per eV and atom and averaged over about 0.1 eV, is highest (2.42) at the upper end of that range. Within 1.5 eV of the Fermi level it is lowest (0.80) at −0.15 eV."]}, "run_times": {"this_property": ["Our DFT code, r²SCAN single point with density of states (11 atoms, 294 k-points, 1,690-point k-mesh for the density of states): 1.8 min on 16 vCPUs (AMD EPYC)."]}}